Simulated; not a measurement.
{"formula": "LaAl5", "space_group": "P6/mmm", "property": "Bader charges", "method": {"name": "r²SCAN, with Bader's analysis of the density", "program": "our DFT code", "known_error": "In our tests on over 100 crystals, our DFT code's and VASP's mean charges of an element differed by 0.01 e in the median, and by about 0.3 e at most, in perchlorates, where our DFT code's match a calculation with all the electrons."}, "notes": ["Sites are numbered by element in the order of the structure's list, and are given only where an element's atoms differ by 0.05 e or more.", "A Bader charge is not an oxidation state: in a salt it's usually smaller, and in an alloy it also counts how the atoms share the space.", "Our own script averages the atoms' charges, and gives any maximum of the density on a bond between two like atoms of a non-metal or metalloid to those atoms.", "Electrons between the atoms, as in an electride, count as an atom's unless the density has a maximum there."], "values": {"mean_charges_e": {"La": 1.29, "Al": -0.26}, "charges_of_unlike_sites_e": {"Al1": -0.5, "Al2": -0.1}, "mean_basin_volumes_Å3": {"La": 23.9, "Al": 19.2}}, "structure": {"cell": {"a": 5.653, "c": 4.332}, "sites": [["La", "1a", 0, 0, 0], ["Al", "2c", "1/3", "2/3", 0], ["Al", "3g", 0.5, 0, 0.5]], "relaxed_in": "r²SCAN", "starting_structure": "a calculated one from the Alexandria database"}, "ground_state": {"method": "r²SCAN", "program": "our DFT code", "energy_above_hull_meV_per_atom": 36, "magnetic_order": "none"}, "run_times": {"this_property": ["Our DFT code, r²SCAN single point with Bader charges (6 atoms, 972 k-points): 11 s on 4 vCPUs (AMD EPYC)."]}}